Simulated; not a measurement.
{"formula": "Zr9Mo4B", "space_group": "P6_3/mmc", "property": "surface energy and work function", "of": {"face": "(1 0 -1 0)", "terminations": ["half a plane of Zr, with 2 Zr at 0.40 Å and 2 Zr at 1.00 Å beneath it as cut", "half a plane of Zr, with B at 0.55 Å beneath it as cut"]}, "method": {"name": "r²SCAN on a slab", "program": "dft", "known_error": "In our r²SCAN tests, work functions were 0.2 eV too low on average and up to 0.7 (37 faces of 16 crystals), and five elements' mean surface energies within 21% of measurement; compounds' are untested."}, "notes": ["The surface stress is rough: in our test on one face of a metal, it went from 0.8 to 1.9 N/m with the mesh and the thickness.", "The cut leaves half of one plane on each side, and a face that ends in a whole plane can have very different values.", "The slab's two sides differ, so its energy and stress are their means, and any pair of numbers is in the order of the terminations.", "The slab is bare and stoichiometric. A learned potential (PET-OMat) chose its cut and starting positions, from which r²SCAN relaxed it, with its middle held. A reconstruction may have been missed, and no other thickness was tried."], "values": {"mean_surface_energy_J_per_m2": 2.01, "work_function_eV": [3.48, 3.63], "mean_tensile_surface_stress_averaged_over_directions_N_per_m": 1.5, "outer_atoms_move_out_from_slab_middle_A": [{"Zr": -0.15}, {"Zr": -0.36}]}, "structure": {"cell": {"a": 8.635, "c": 8.569}, "sites": [["Zr", "6h", 0.5399, 0.0798, 0.25], ["Zr", "12k", 0.2032, 0.4064, 0.0558], ["Mo", "2a", 0, 0, 0], ["Mo", "6h", 0.8907, 0.7814, 0.25], ["B", "2c", "1/3", "2/3", 0.25]], "relaxed_in": "r²SCAN", "starting_structure": "a calculated one from the Materials Project", "slab": {"atoms": 112, "thickness_A": 15.0, "surface_cell": {"a": 8.57, "b": 17.27, "gamma": 90.0}}}, "ground_state": {"method": "r²SCAN", "program": "dft", "energy_above_hull_meV_per_atom": 35, "magnetic_order": "none"}, "notes_on_the_results": {"notes": ["The cut breaks 29.7 Zr–Zr (3.18 to 3.37 Å), 10.8 Zr–Mo (2.91 to 3.12 Å) and 6.8 Zr–B (2.56 to 3.09 Å) bonds per nm², for the two new faces together.", "Another cut of this face gives 2.02 J/m², as the mean of its two sides.", "Another cut of this face gives 2.0 J/m²."]}, "run_times": {"this_property": ["The learned potential PET-OMat, first guess at the structure, which DFT may not use (28 atoms): 11 s on 4 vCPUs (Intel Xeon).", "The learned potential PET-OMat, screening and relaxations of candidate slabs, 4 runs: from 90 s (at most 167 atoms, 2 faces) to 5.7 min (at most 112 atoms, 11 faces) on 16 vCPUs (AMD EPYC), summing to 11 min.", "r²SCAN relaxation in a fixed cell, 3 runs (cell with vacuum): from 1.7 min (56 atoms, 25 k-points, 6 steps) to 5.3 min (112 atoms, 15 k-points, 10 steps) on 16 vCPUs, summing to 10 min.", "r²SCAN relaxation in a fixed cell, 4 runs (cell with vacuum): from 6 s (56 atoms, 25 k-points, 6 steps) to 13 s (112 atoms, 9 k-points, 8 steps) on one H100 GPU, summing to 42 s.", "r²SCAN single point, 3 runs: from 6.1 min (28 atoms, 441 k-points) to 12 min (28 atoms, 420 k-points) on 4 vCPUs (Intel Xeon), summing to 28 min.", "r²SCAN single point, 2 runs: 10 s (112 atoms, 28 k-points, cell with vacuum) and 10 s (56 atoms, 240 k-points) on one H100 GPU.", "r²SCAN single point, 8 runs: from 19 s (28 atoms, 392 k-points) to 6.0 min (112 atoms, 20 k-points, cell with vacuum) on 16 vCPUs, summing to 20 min.", "Together these used 13 vCPU-hours and 62 s of an H100.", "These runs were for 7 cuts of its faces together."]}}